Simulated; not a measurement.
{"formula": "Y3Pd5Al", "space_group": "Imma", "property": "optical response and colour of a metal", "method": {"name": "r²SCAN", "program": "dft", "known_error": "In our tests on 21 metals, its reflectance near 633 nm missed the measured one by 4 percentage points in the median, but by 19 to 28 in copper, TiN and AuAl₂, and in an earlier test by 38 in VN."}, "notes": ["The spectrum is that of independent particles, without local fields or spin–orbit coupling. The free electrons' damping isn't calculated, but taken as 0.1 eV. The transitions between bands are smeared by 0.1 eV, and their lifetimes, which would smooth peaks and dips, are left out.", "A reflectance is a flat surface's at normal incidence, and the colour is that of its mirror reflection in daylight. They and ε are means over polarisations. The film is free-standing and has that mean ε, and the sunlight is AM1.5G. The sphere is far smaller than the wavelength, and a value for a range is a mean over photon energy.", "The lowest plasmon is taken as the first energy at which ε₁ rises through zero with an ε₂ under 2, or under 5 if that zero is sharp. The strongest peak of energy loss can lie far higher. Over 8 eV ε₁ often grazes zero, so the plasmon can be many eV wide, and another zero could have counted. Its energy hasn't been tested against measurement."], "values": {"unscreened_plasma_energy_of_free_electrons_eV": 3.36, "least_unscreened_plasma_energy_over_polarisations_eV": 3.19, "polarisation_of_plasmon_and_onset": "along a", "lowest_plasmon_eV": 11.14, "interband_onset_eV": null, "reflectance_percent": {"450 nm": 44, "550 nm": 51, "633 nm": 56, "650 nm": 57}, "permittivity_at_633_nm": {"ε1": -4.7, "ε2": 14}, "interband_ε2": {"0.5 eV": 73, "0.75 eV": 44, "1 eV": 35, "1.25 eV": 26, "1.5 eV": 21, "2 eV": 14, "3 eV": 10, "5 eV": 6.3}, "plasmonic_quality_−ε1/ε2_at_633_nm": 0.33, "colour_CIELAB": {"L*": 77, "a*": 2, "b*": 7, "C*": 8}, "sunlight_absorbed_by_an_opaque_piece_percent": 41, "daylight_through_a_10_nm_film_percent": 34, "width_of_hyperbolic_range_eV": 0.0, "absorption_of_a_small_sphere_in_water_um2_per_um3": {"400 to 700 nm": 22, "700 to 1350 nm": 6.0}, "mean_interband_ε2_from_800_to_2500_nm": 36}, "structure": {"cell": {"a": 7.115, "b": 12.932, "c": 7.554}, "sites": [["Y", "4e", 0, 0.25, 0.623], ["Y", "8h", 0, 0.0511, 0.2741], ["Pd", "4c", 0.25, 0.25, 0.25], ["Pd", "16j", 0.2095, 0.1025, 0.9353], ["Al", "4e", 0, 0.25, 0.0225]], "relaxed_in": "r²SCAN", "starting_structure": "a guess, made by putting other elements into another crystal's structure, and relaxing or resizing it with learned potentials"}, "ground_state": {"method": "r²SCAN", "program": "dft", "energy_above_hull_meV_per_atom": 2, "magnetic_order": "none"}, "notes_on_the_results": {"notes": ["The free electrons' plasma energy is 3.36 eV (3.6 along a, 3.2 along b and 3.2 along c). The plasmon is given for light polarised along a, where the crystal conducts best. That polarisation's ε₁ first rises through zero at 3.15 eV, but with an ε₂ of 9.3 that is too damped to count as a plasmon. The lowest zero that is sharp, or has little loss, is the plasmon at 11.14 eV.", "For light polarised along a, the ε₂ of the transitions between bands is already over 1 at 0.3 eV, the lowest energy that is looked at, so no onset is given. A clear window, in which it stays under 1 just above the plasmon, is looked for only where the plasmon lies under 5 eV.", "At 633 nm, by axis, ε is −3.6 + 15i along a, −8.3 + 14i along b and −2.3 + 14i along c. Depending on the polarisation, it reflects 54% along a, 62% along b and 51% along c, a contrast of 11 points.", "The absorption of a small sphere of it in water has no strong, clear peak between 0.5 and 5 eV, but rises to 73 μm² per μm³ by 5 eV. The sphere's plasmon needs ε₁ near −3.5 and a small ε₂.", "From 2.57 eV to 3.88 eV, ε₁ is negative for one polarisation and positive for another, and that is the widest of several such stretches. But to count as hyperbolic it has to be larger in size than ε₂ in both, and no such range is 0.05 eV wide. Within that stretch it comes nearest at 2.84 eV, where ε is −1.6 + 10i along a, −1.0 + 13i along b and 1.4 + 9.0i along c."]}, "run_times": {"this_property": ["r²SCAN single point with independent-particle optics (18 atoms, 180 k-points, 90-point k-mesh for the optics, 309 bands, k·p interpolation between the k-points): 1.8 min on 16 vCPUs (Intel Xeon)."]}}